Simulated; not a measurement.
{"formula": "Rb4BiF", "space_group": "Cmcm", "property": "electric field gradients and quadrupole couplings", "method": {"name": "r²SCAN+rVV10", "program": "dft", "known_error": "In our tests on 74 crystals, 83 quadrupole couplings of various elements lay typically 10% from the measured ones, and within 25% four times in five, though small ones can be far off."}, "notes": ["The gradients are for atoms at rest. Vzz is the tensor's principal value of largest size. A coupling is the size of eQVzz/h, for the isotope's tabulated quadrupole moment Q (Stone, IAEA, INDC(NDS)-0833, 2021, and for Bi arXiv:2503.19488). A site's number counts its element's sites in the structure's order. The gradients are calculated with harder PAW data than usual, which can change the gradients at elements other than Bi by about a tenth.", "Spin–orbit coupling is left out, which can move the gradients at and beside Bi. In our tests it moved some heavy elements' by next to nothing, and Bi's in Bi₂Se₃ by over half.", "The remaining notes are on the crystal's structure and ground state.", "The ground state's two gaps alone don't show whether spin–orbit coupling has inverted the bands.", "Without spin–orbit coupling, the gap in r²SCAN+rVV10 of a compound of Pb, Bi or Po can be far wider than the real one, as it is in PbTe and Bi₂Te₃.", "With spin–orbit coupling a gap in r²SCAN+rVV10 is usually too narrow, unless the bands are inverted, so it needn't be nearer the real one than the gap without."], "structure": {"cell": {"a": 5.999, "b": 19.37, "c": 7.857}, "sites": [["Rb", "4a", 0, 0, 0], ["Rb", "4c", 0, 0.4244, 0.25], ["Rb", "8f", 0, 0.1898, 0.4993], ["Bi", "4c", 0, 0.6246, 0.25], ["F", "4c", 0, 0.9045, 0.25]], "relaxed_in": "r²SCAN+rVV10", "starting_structure": "a calculated one from the Alexandria database"}, "values": {"sites": {"Rb1": {"Vzz_1e21_V_per_m2": -6.87, "asymmetry": 0.15, "isotope": "87Rb", "quadrupole_coupling_size_MHz": 22.2, "highest_NQR_line_MHz": 11.1}, "Rb2": {"Vzz_1e21_V_per_m2": -2.71, "asymmetry": 0.17, "isotope": "87Rb", "quadrupole_coupling_size_MHz": 8.73, "highest_NQR_line_MHz": 4.39}, "Rb3": {"Vzz_1e21_V_per_m2": -0.83, "asymmetry": 0.06, "isotope": "87Rb", "quadrupole_coupling_size_MHz": 2.67, "highest_NQR_line_MHz": 1.34}, "Bi": {"Vzz_1e21_V_per_m2": -11.6, "asymmetry": 0.4, "Vzz_axis": "along a", "isotope": "209Bi", "quadrupole_coupling_size_MHz": 118, "highest_NQR_line_MHz": 19.5}, "F": {"Vzz_1e21_V_per_m2": 1.43, "asymmetry": 0.28}}}, "ground_state": {"method": "r²SCAN+rVV10", "program": "dft", "energy_above_hull_meV_per_atom": 7, "magnetic_order": "none"}, "notes_on_the_results": {"notes": ["By Löwdin's projections, Bi's p orbital along the axis of Vzz holds 1.59 electrons, and the two across it 1.55 each on average. These counts move charge from anions to cations, so they compare only between sites with like neighbours, and to about 0.03 electron. In our tests an imbalance of under 0.2 electron followed the gradient poorly."]}, "run_times": {"this_property": ["r²SCAN+rVV10 single point with electric field gradients (12 atoms, 120 k-points, 800 eV cutoff): 38 s on 16 vCPUs (Intel Xeon).", "r²SCAN+rVV10 single point (12 atoms, 120 k-points): 18 s on 16 vCPUs (Intel Xeon).", "Together these used 15 vCPU-minutes."]}}